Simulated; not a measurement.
{"formula": "LaPSe4", "space_group": "P2_1/m", "property": "lattice thermal conductivity", "of": {"temperature_K": 300}, "method": {"name": "harmonic phonons by finite displacements in r²SCAN+rVV10", "program": "Our DFT code for the forces and phonopy 4.13 for the interpolation, with our own scripts for the force constants and sums", "known_error": "In our tests of r²SCAN, 11 of 136 crystals with a measured structure had an imaginary mode, and in 7 crystals whose lowest mode was at 20i to 73i cm⁻¹, VASP's lay within 9 cm⁻¹ of it."}, "notes": ["The remaining notes are on the crystal's structure and ground state.", "The gap in r²SCAN+rVV10 is typically 20 to 30% too narrow, by our tests."], "caution": "Some of these results are doubtful; see the notes after them.", "structure": {"cell": {"a": 6.877, "b": 6.819, "c": 7.355, "beta": 93.87}, "sites": [["La", "2e", 0.2149, 0.25, 0.435], ["P", "2e", 0.705, 0.25, 0.2842], ["Se", "2e", 0.4435, 0.25, 0.1047], ["Se", "2e", 0.6469, 0.25, 0.5808], ["Se", "4f", 0.1039, 0.0037, 0.7639]], "relaxed_in": "r²SCAN+rVV10", "starting_structure": "a calculated one from the Open Quantum Materials Database"}, "values": {"conductivity_W_per_m_K": null}, "ground_state": {"method": "r²SCAN+rVV10", "program": "our DFT code", "energy_above_hull_meV_per_atom": 37, "magnetic_order": "none"}, "notes_on_the_results": {"notes": ["No conductivity was calculated, since the Boltzmann equation needs every phonon to be real.", "There are imaginary modes at 4 of the 8 wavevectors that were calculated. The lowest calculated mode is 32i cm⁻¹ at Γ. It has 71% of its kinetic energy on Se and 28% on La. Se moves furthest. So the crystal would distort at 0 K, unless zero-point motion prevents it. Heat can make such a structure stable, which harmonic phonons can't show.", "The remaining notes are on the crystal's structure and ground state.", "The crystal's relaxation began in space group P-1 with 12 atoms in the primitive cell, and ended within 0.03 Å of the higher symmetry of space group P2_1/m.", "The crystal lies 37 meV per atom above another structure of this formula, one built by analogy with a form of LaPS₄, in space group I4_1/acd."]}, "run_times": {"this_property": ["Our DFT code, r²SCAN+rVV10 single point, 96 runs: from 9 s (12 atoms, 96 k-points) to 62 s (24 atoms, 48 k-points) on 16 vCPUs, summing to 46 min.", "Our DFT code, r²SCAN DFPT permittivity and Born charges with their ground state (12 atoms, 48 k-points, further k-points of its own for the field's response): 7.1 min on 4 vCPUs (Intel Xeon 6975P-C).", "phonopy, phonon spectrum and thermal properties from given force constants (12 atoms): 5 s on 4 vCPUs (Intel Xeon).", "phonopy, phonon density of states from given force constants (12 atoms): 2 s on 4 vCPUs (Intel Xeon).", "Together these used 13 vCPU-hours."]}}